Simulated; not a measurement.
{"formula": "MnAu2", "space_group": "Pnma", "property": "magnetic ground state among collinear orders", "method": {"name": "r²SCAN", "program": "dft", "known_error": "On metals of V to Ni other than oxides and halides in our tests, it told rightly whether a magnet has a net moment or is an antiferromagnet in 82 of 96, made strong magnets' net moments 14% too large on average, and gave moments to 13 of 22 that have no magnetic order. Its competing phases and elements may have used any of our builds. Put on one zero, their energies agreed within 0.13 meV per atom in nine of ten, but about one magnetic run in fifty ended in another state."}, "notes": ["The moments are spins alone, and a site's is that within a sphere whose radius is about 0.4 of its atom's shortest bond.", "A label such as Au1 counts that element's sites, in the structure's order.", "The values with spin–orbit coupling rest on a further run, with no atom moved and the spins started along c. All the others leave it out.", "Plain r²SCAN's moments in the antiferromagnetic metals that we tested were about right where the measured ones are large, but 1 to 2 μB too high where those are about 2 μB or less. Plain r²SCAN also gives moments, small or large, to many metals that have no magnetic order.", "r²SCAN's large moments on Mn made several metals' volumes over 5% too large in our tests."], "caution": "Some of these results are doubtful; see the notes after them.", "structure": {"cell": {"a": 5.747, "b": 4.11, "c": 8.547}, "sites": [["Mn", "4c", 0.1407, 0.25, 0.0891], ["Au", "4c", 0.1067, 0.25, 0.7611], ["Au", "4c", 0.1453, 0.25, 0.4235]], "relaxed_in": "r²SCAN", "starting_structure": "a calculated one from the Alexandria database"}, "values": {"magnetic_order": "antiferromagnetic", "kind_of_order_is_decided_in_this_method": true, "net_moment_μB_per_formula_unit": 0.0, "site_moments_μB": {"Mn": [4.27, -4.27], "Au1": [0.04, -0.04, 0.0], "Au2": [0.05, -0.05, 0.0]}, "with_spin_orbit": {"sizes_of_spin_moments_μB": {"Mn": 4.26}}, "without_it_on_the_same_k_points": {"sizes_of_spin_moments_μB": {"Mn": 4.27}}, "list_of_orders": [{"order": "the ground state's order (spins opposed in all of the Mn–Mn pairs at 3.15 Å, half at 3.90 Å and half at 6.51 Å)", "energy_meV_per_magnetic_atom": -37}, {"order": "spins opposed in none of the Mn–Mn pairs at 3.15 Å, half at 3.90 Å and half at 6.51 Å", "energy_meV_per_magnetic_atom": -33}, {"order": "spins opposed in half of the Mn–Mn pairs at 3.15 Å, half at 3.90 Å and half at 6.51 Å", "energy_meV_per_magnetic_atom": -31}, {"order": "spins opposed in half of the Mn–Mn pairs at 3.15 Å, none at 3.90 Å and all at 6.51 Å", "energy_meV_per_magnetic_atom": -26}, {"order": "parallel spins", "energy_meV_per_magnetic_atom": 0}]}, "measured": ["Measured on MnAu2 (tetragonal, I4/mmm): saturation moment per atom 1.16 μB (in a saturating field, field-induced ferromagnetic state, extrapolated to infinite field and 0 K, magnetization).", "Measured on MnAu2 (tetragonal, I4/mmm): saturation moment per atom 1.13 μB (in a saturating field, field-induced ferromagnetic state, fields up to 300 kOe, pulsed-field magnetization)."], "ground_state": {"method": "r²SCAN", "program": "dft", "energy_above_hull_meV_per_atom": 50}, "notes_on_the_results": {"notes": ["By their coarse meshes of k-points, the list's energies can be several meV off.", "The crystal lies 50 meV per atom above another structure of this formula, one from the Materials Project in space group I4/mmm.", "Spins are opposed in all of the Mn–Mn pairs at 3.03 Å and in half at 3.98 Å.", "This is the lowest state found from 13 collinear starts. The list's distances and energies, per Mn, are from rougher runs with fewer k-points, on the structure relaxed from parallel spins. With the two compared states relaxed and with the full k-points, this state lies 42 meV per Mn below parallel spins. The list leaves out further states, from −15.7 up.", "In its magnetic order, a distortion strains the crystal by up to 0.4%, which is averaged out in the structure that is given."]}}